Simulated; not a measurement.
{"material": "amorphous Si₈₉Ca₁₁ oxynitride with 27% N", "nominal_atomic_percent": {"Ca": 4.13, "N": 16.87, "O": 45.61, "Si": 33.39}, "how_its_cells_were_made": "The learned potential PET-MAD-S 1.6 cooled 6 melts of about 99 atoms (starting temperature 3900 to 4400 K) at 86 to 97 K/ps, with its pressure corrected to DFT's, to 45% of their starting temperature, and then to 300 K in a few ps. VASP, in r²SCAN+rVV10 without spin, then relaxed each glass's atoms and volume at 0 K. Springs kept the hot anions from pairing. So fast a quench leaves more disorder than a real glass has, and the composition may really crystallise or unmix.", "cell": "Number 5 of 6. One cell's values scatter about the glass's.", "atoms_in_the_cell": {"Ca": 4, "N": 16, "O": 44, "Si": 32}, "structure": {"method": "A learned potential's quench, last relaxed in r²SCAN+rVV10 by our DFT code.", "cubic_cell_side_angstrom": 10.906, "positions_angstrom": {"Ca": [[0.9, 10.0, 10.48], [10.45, 1.5, 7.13], [10.84, 1.63, 2.55], [9.99, 6.11, 9.55]], "N": [[5.85, 1.34, 5.85], [1.59, 2.26, 3.95], [1.77, 10.06, 2.2], [9.23, 5.55, 4.09], [5.34, 2.22, 8.09], [1.58, 10.68, 5.17], [1.5, 5.35, 10.67], [3.46, 7.66, 5.5], [3.03, 1.8, 6.54], [1.23, 0.18, 8.07], [3.8, 10.21, 7.55], [9.63, 3.5, 8.53], [10.19, 10.05, 3.63], [1.7, 8.52, 6.95], [10.16, 10.19, 6.54], [0.69, 6.26, 5.63]], "O": [[0.48, 2.92, 0.88], [5.1, 9.39, 9.82], [10.88, 3.75, 6.22], [2.93, 6.68, 9.24], [8.7, 2.91, 3.52], [1.77, 4.62, 2.47], [5.06, 2.76, 10.85], [7.82, 6.15, 1.88], [1.64, 4.88, 7.8], [6.28, 1.65, 3.21], [4.87, 3.92, 5.88], [2.4, 4.44, 5.14], [3.86, 0.93, 4.14], [4.6, 5.87, 3.94], [6.94, 10.48, 0.33], [0.56, 7.85, 10.04], [9.4, 5.83, 6.92], [4.04, 3.52, 3.41], [7.82, 9.09, 2.72], [1.16, 8.26, 4.14], [3.81, 8.12, 2.94], [10.31, 5.27, 1.45], [2.67, 8.11, 0.58], [6.02, 5.33, 0.17], [8.48, 1.13, 1.82], [6.11, 7.82, 4.44], [6.51, 10.45, 7.91], [7.84, 9.88, 5.16], [4.94, 8.11, 7.57], [9.42, 7.93, 5.22], [9.95, 7.66, 2.25], [6.65, 4.33, 4.05], [8.33, 3.71, 5.98], [3.23, 1.36, 9.36], [7.99, 1.61, 7.83], [7.12, 3.36, 1.48], [8.12, 6.79, 10.24], [7.33, 3.36, 9.84], [5.67, 10.18, 3.86], [6.16, 7.91, 0.8], [4.45, 9.93, 1.28], [3.6, 3.99, 9.17], [9.55, 9.98, 0.88], [8.9, 1.18, 10.17]], "Si": [[4.53, 7.43, 4.2], [3.14, 9.11, 1.84], [2.46, 1.22, 4.93], [7.56, 2.27, 2.53], [9.48, 4.2, 7.03], [6.33, 3.75, 0.14], [3.46, 8.6, 6.94], [9.4, 9.17, 2.37], [9.34, 6.15, 2.42], [0.91, 10.04, 6.74], [5.21, 9.56, 8.26], [5.7, 9.4, 0.39], [1.91, 7.09, 10.48], [1.06, 9.83, 3.71], [4.65, 2.44, 6.52], [5.43, 0.79, 4.29], [9.92, 6.44, 5.43], [1.73, 7.59, 5.48], [9.44, 9.57, 5.22], [4.33, 2.56, 9.42], [2.41, 3.68, 3.65], [2.82, 0.68, 7.9], [8.21, 4.2, 4.43], [8.4, 0.22, 0.48], [6.5, 1.1, 7.41], [0.83, 4.44, 1.13], [7.06, 6.58, 0.47], [8.47, 2.48, 9.16], [5.05, 4.4, 4.33], [6.89, 9.18, 4.06], [2.46, 5.1, 9.19], [1.26, 4.77, 6.21]]}}, "density": {"method": "The volume that VASP's r²SCAN+rVV10 gave after the learned potential's quench.", "known_error": "It was 4% from the measured density (root mean square) in 45 oxide glasses and dense films.", "g_per_cm3": 2.54}, "thermal_conductivity": {"method": "Calculated by the harmonic theory of Allen and Feldman, in r²SCAN+rVV10 without spin, by our plane-wave PAW DFT code. That relaxed the cell's atoms again at its volume, to 0.003 eV/Å, and found its force constants by perturbation theory, at 500 eV and Γ. They were interpolated to 4×4×4 wavevectors, with the long-ranged forces of the Born charges. A mode's diffusivity sums its couplings to the others by the heat flux, and we gave that sum's delta function a Gaussian's standard deviation of 1.6 meV, which is four spacings of the lower half of the modes. The modes have Bose–Einstein statistics, and the structure is frozen at every temperature. Anharmonicity, the long free paths of sound waves, any electrons' heat and a film's interfaces are left out.", "known_error": "It usually reads low, and it failed its check on films. For about 55 bulk oxide glasses at room temperature, it gave a median 0.8 of the measured value, and 0.65 to 1.1 for eight in ten. About a quarter of those were measured as diffusivities, which we multiplied by our own heat capacities. For 19 oxide and nitride films the median was 0.8 too, but that range was 0.5 to 1.6, and it predicted the changes between one laboratory's films no better than assuming none. In–Zn and In–Ga–Zn oxides read 0.45 to 0.75, and no oxide of Hf or Zr could be checked. Other temperatures are nearly unchecked, and the cold values can be much lower still, as Si₃N₄'s was at 100 K.", "at_300_k_w_per_m_k": 0.922, "along_x_y_and_z_at_300_k_w_per_m_k": [0.942, 0.919, 0.906], "by_temperature_w_per_m_k": {"100 K": 0.418, "150 K": 0.608, "200 K": 0.746, "250 K": 0.846, "300 K": 0.922, "400 K": 1.03, "500 K": 1.09, "600 K": 1.14}}, "dielectric_response": {"method": "Perturbation theory in r²SCAN+rVV10 by our DFT code, on a shifted 2×2×2 mesh, with the ions' part from the harmonic modes at Γ. One soft mode can dominate that part in a cell.", "known_error": "These weren't themselves checked against measurements. In 356 oxide cells both constants were a median 2% above those of a method in VASP, whose static constant erred by about 25% against measured oxides. That one was 1.6 to 1.8 times too high for five of nine films with much La or Zr, and only 0.4 to 0.6 of the four highest measured constants, those of Nb₂O₅, SrTa₂O₆, LaLuO₃ and a bismuth borate.", "electronic_dielectric_constant": 2.67, "static_dielectric_constant": 6.68, "mean_born_charges_e": {"Ca": 2.34, "N": -2.04, "O": -1.76, "Si": 3.15}}, "run_times": ["r²SCAN+rVV10 relaxation, perturbation theory with a field and Allen–Feldman sums in our DFT code (96 atoms): 435 s on 16 vCPUs (AMD EPYC)."]}